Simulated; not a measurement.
{"formula": "AmOCl", "space_group": "P4/nmm", "property": "relaxed structure and formation energy", "method": {"name": "r²SCAN", "program": "dft", "known_error": "On compounds of Pa to Cm in our tests, with or without rVV10, it missed over 50 measured formation enthalpies by 0.07 to 0.08 eV per atom and 147 volumes by 2.2% on average."}, "notes": ["DFT took every step of the relaxation. No distortion of lower symmetry was looked for, except any that an order of spins or orbitals brings, so the crystal may be unstable against one.", "The values with spin–orbit coupling rest on a further run, with no atom moved and the spins started along c. All the others leave it out. With Pa to Cm we haven't tested the coupling's effect on the formation energy against measurement, and it can differ much between functionals and between programs.", "The hull is built from a list of measured and predicted phases of these elements, in the same method. Most of those were relaxed by a learned potential and then loosely by DFT, which in a few left the potential's cell as it was.", "In our tests the cohesive energies of Th to Cm missed by up to 1 eV per atom.", "The density takes Am's mass number as 243.", "Nearly all the compounds of Am from which the hull is built are copies of like elements' compounds, so a missing competing phase is likelier than usual.", "A partly filled 5f shell has several states in r²SCAN, and a calculation can end in one that is up to 0.1 eV per atom above the lowest, with another gap and another ranking of the magnetic orders. In our tests against measurement, r²SCAN bound trivalent americium too weakly, by about 0.8 eV for each Am atom, and tetravalent by 0.4. So it can make americium divalent where it really isn't.", "The moments on americium are the spins alone, without the orbital moment. In trivalent americium, the usual kind, the orbital moment cancels the spin, so americium may really have no moment.", "Americium has no stable isotope, so this crystal is radioactive.", "r²SCAN can give a metal moments that are too large, or that the real one lacks, and can choose the wrong order."], "caution": "Some of these results are doubtful; see the notes after them.", "structure": {"origin_choice": 2, "cell": {"a": 3.973, "c": 6.937}, "sites": [["Am", "2c", 0.25, 0.25, 0.1755], ["O", "2a", 0.75, 0.25, 0], ["Cl", "2c", 0.25, 0.25, 0.6311]], "relaxed_in": "r²SCAN", "before_relaxation": {"source": "a measured one from the Crystallography Open Database", "space_group": "P4/nmm", "origin_choice": 2, "cell": {"a": 4, "c": 6.78}, "sites": [["Am", "2c", 0.25, 0.25, 0.18], ["O", "2a", 0.75, 0.25, 0], ["Cl", "2c", 0.25, 0.25, 0.635]]}}, "values": {"formation_energy_eV_per_atom": -2.968, "energy_above_hull_meV_per_atom": 0, "cohesive_energy_eV_per_atom": 5.11, "band_gap_eV": 0.0, "states_at_fermi_level_per_eV_per_atom": 0.33, "unenhanced_sommerfeld_coefficient_mJ_per_K2_per_mol_of_atoms": 0.79, "density_g_per_cm3": 8.93, "volume_Å3_per_atom": 18.25, "magnetic_order": "ferromagnetic", "kind_of_order_is_decided_in_this_method": false, "net_moment_μB_per_formula_unit": 6.0, "formation_energy_with_spin_orbit_eV_per_atom": -3.025, "band_gap_with_spin_orbit_eV": 0.0, "states_at_fermi_level_with_spin_orbit_per_eV_per_atom": null, "dimensions_of_bonding": 3, "is_polar": false, "nearest_neighbours_Å": {"Am–O": 2.33, "Am–Cl": 3.11}, "neighbours": {"Am": "4 O at 2.33 Å and 5 Cl (4 at 3.11 and 1 at 3.16 Å) [1 more Cl at 3.78 Å]", "O": "4 Am at 2.33 Å", "Cl": "5 Am (4 at 3.11 and 1 at 3.16 Å)"}, "shortest_distances_of_other_pairs_Å": {"Am–Am": 3.72}, "lowest_mixture_of_other_formulas": [{"formula": "Am2Cl5", "space_group": "C2/c", "share_of_atoms": 0.438, "formation_energy_eV_per_atom": -2.492, "structure_is_by_analogy": true}, {"formula": "Am7O12", "space_group": "R-3", "share_of_atoms": 0.396, "formation_energy_eV_per_atom": -3.207, "structure_is_by_analogy": true}, {"formula": "Am3O4Cl", "space_group": "Cmcm", "share_of_atoms": 0.167, "formation_energy_eV_per_atom": -3.114, "structure_is_by_analogy": true}], "energy_above_that_mixture_meV_per_atom": -89}, "measured": ["Measured at an unlisted temperature: a = 4.000 Å and c = 6.780 Å (Templeton and Dauben, Journal of the American Chemical Society 75, 4560, 1953; COD 4124687). The relaxed volume is 0.9% larger. In the measured cell, the relaxed fractional coordinates put every atom within 0.04 Å of its measured place.", "Measured: density 8.95 g/cm³ (X-ray diffraction).", "Measured: density 8.96 g/cm³ (tetragonal, 298 K).", "Measured: formation enthalpy -227.6 kcal/mol, or -3.29 eV/atom (298 K).", "Measured: formation enthalpy -228 kcal/mol (298 K).", "Measured: formation enthalpy -227.6 kcal/mol (298 K).", "Measured: volume 18.08 Å³/atom (diffraction)."], "notes_on_the_results": {"notes": ["The states at the Fermi level are averaged over about 0.1 eV. Its bands overlap so little that this average may be what gives it most of them, so they and the Sommerfeld coefficient are only rough.", "Through its 4 O and 5 Cl, Am shares faces with 4 Am, edges with 8 Am, and corners with 4 Am.", "The formation energy is relative to distorted double hcp Am (antiferromagnetic in r²SCAN, unlike the real metal), O₂ molecules and Cl₂ molecules.", "Another structure of this formula, one built by analogy with a form of DyOCl, in space group R-3m, lies 34 meV per atom above the crystal.", "The relaxed crystal is itself among the listed phases, and the Materials Project or the COD lists a sample in its space group.", "The magnetic order is undecided, since the lowest states are too close to rank with confidence.", "Any gap is under 0.05 eV, as the valence and conduction bands touch or nearly do. r²SCAN puts the filled 5f levels of americium too high and the empty ones too low, which can close a gap, and then makes its magnetic order unreliable. Such salts are usually insulators, so the real crystal may well have a gap.", "No value is given for the states at the Fermi level with spin–orbit coupling, since the states vary too steeply with energy there for an average to describe them."]}, "run_times": {"relaxation_and_ground_state": ["r²SCAN single point, 11 runs (spin-polarised): from 11 s (6 atoms, 96 k-points) to 52 s (6 atoms, 784 k-points) on 4 vCPUs (AMD EPYC), summing to 4.8 min.", "r²SCAN single point, 4 runs (spin-polarised): from 12 s (12 atoms, 144 k-points, light settings) to 1.9 min (24 atoms, 216 k-points, light settings) on 16 vCPUs (AMD EPYC), summing to 2.6 min.", "r²SCAN relaxation (6 atoms, 384 k-points, spin-polarised, 8 steps): 43 s on 16 vCPUs (AMD EPYC).", "r²SCAN single point with band energies (6 atoms, 784 k-points, bands at 205 k-points, spin-polarised): 24 s on 16 vCPUs (AMD EPYC).", "r²SCAN single point with band energies (6 atoms, 784 k-points, bands at 7 k-points, spin-polarised): 55 s on 4 vCPUs (AMD EPYC).", "r²SCAN single point with density of states (6 atoms, 216 k-points, 1,728-point k-mesh for the density of states, spin-polarised): 35 s on 4 vCPUs (AMD EPYC).", "r²SCAN+SOC single point with density of states (6 atoms, 216 k-points, 1,728-point k-mesh for the density of states): 45 s on 16 vCPUs (AMD EPYC).", "Together these used 96 vCPU-minutes."]}}